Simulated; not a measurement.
{"formula": "SrInAs", "space_group": "P3m1", "property": "Bader charges", "method": {"name": "r²SCAN+rVV10, with Bader's analysis of the density", "program": "our DFT code", "known_error": "In our tests on over 100 crystals, our DFT code's and VASP's mean charges of an element differed by 0.01 e in the median, and by about 0.3 e at most, in perchlorates, where our DFT code's match a calculation with all the electrons."}, "notes": ["A Bader charge is not an oxidation state: in a salt it's usually smaller, and in an alloy it also counts how the atoms share the space.", "Our own script averages the atoms' charges, and gives any maximum of the density on a bond between two like atoms of a non-metal or metalloid to those atoms."], "caution": "The crystal's structure or ground state is in some doubt; see the notes after the results.", "values": {"mean_charges_e": {"Sr": 1.38, "In": -0.02, "As": -1.37}, "mean_basin_volumes_Å3": {"Sr": 21.3, "In": 32.7, "As": 35.0}}, "structure": {"cell": {"a": 4.298, "c": 5.556}, "sites": [["Sr", "1a", 0, 0, 0], ["In", "1b", "1/3", "2/3", 0.4421], ["As", "1c", "2/3", "1/3", 0.6719]], "relaxed_in": "r²SCAN+rVV10", "starting_structure": "a calculated one from the Alexandria database"}, "ground_state": {"method": "r²SCAN+rVV10", "program": "our DFT code", "energy_above_hull_meV_per_atom": 97, "magnetic_order": "none"}, "notes_on_the_results": {"notes": ["The remaining notes are on the crystal's structure and ground state.", "Another structure of this formula, one from Alexandria in space group Pnma, lies 83 meV per atom below the crystal.", "At its size, the gap in r²SCAN+rVV10 is typically 20 to 40% too narrow, by our tests, and can be under half the real one."]}, "run_times": {"this_property": ["Our DFT code, r²SCAN+rVV10 single point with Bader charges (3 atoms, 525 k-points): 16 s on 4 vCPUs (Intel Xeon)."]}}